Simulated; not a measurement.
{"what": "The least recoil energy that knocks H off a surface, as in sputtering and in the ion step of plasma atomic layer etching", "surface": "a rearranged form of amorphous SiO₂ with OH", "kick": "It's given to the H atom, along the outward normal.", "series": "Other records change the material, its ending, the modifier, its coverage, the kicked atoms or the angle.", "method": "Born–Oppenheimer molecular dynamics in plane-wave PAW DFT, with r²SCAN in VASP, a cutoff of 400 eV and no dipole correction. It has Γ alone, Gaussian smearing of 0.08 eV, whose free energy it follows, and the PAW files H, O and Si.", "search": "The kicked atoms are given one common velocity, and the rest start still, at 0 K. Velocity Verlet moves them on VASP's forces, with no thermostat and a time step that keeps each move under about 0.1 Å. As bonds stretch, the electrons are solved again from spin-polarised starts, and a lower state is taken. A trial near the threshold then goes back to about where that state became the lower. The energy that it still gains is added to the outward motion of the kicked atoms and their ligands. A trial ends once the leading atom has turned back, or has come clear, with whatever it carries, by 2.5 Å more than the covalent radii's sum and at least 4 Å, or by 0.8 Å less once it's over the whole slab and pulled by under 0.2 eV/Å. One that does neither in 1.6 ps or 700 steps, or that nears the slab's next image, counts as not leaving. One that is clear counts as leaving if it has energy to spare. That is its kinetic energy along the normal, less the binding that remains and the numerical drift of the total energy, of which a hot molecule, or one with atoms that weren't kicked, is charged only its rise's share. The binding comes from the slab and the fragment calculated apart, each neutral and as it stands. Kicks are tried until one that takes it off and one that doesn't lie within 6%. That assumes that a stronger kick never does less, which can fail where the atom runs into others or can take them with it. Where that seemed likely, a weaker kick was tried too.", "limits": "This is one site and one direction, and counts only the first flight. What leaves is taken to be neutral, and the electrons stay in their lowest state that was found. Their total spin is free to change, which a real flight may be too quick for, and would then cost more. There are no vibrations, which would spread the threshold, and no spin–orbit coupling, which would lower it for a heavy open-shell atom. It isn't the ion energy at which sputtering begins, since an ion passes on only part of its energy, and that has to be turned outwards.", "check_against_measurements": "Three thresholds in r²SCAN were checked against electron-beam damage. A threshold's largest part is the energy to free an atom, which was checked by 24 elements' cohesive energies, without zero-point or spin–orbit terms. In r²SCAN those are a mean of 0.36 eV (6%) off, and the differences between elements 0.51 eV (25%), of which 94% have the right sign. The three thresholds meet the marks that were set beforehand, and those differences miss theirs, of 20%. Neither check has a surface of this sort, so it's unchecked.", "slab": "H₁₂O₆₀Si₂₉, over 145 Å². The slab was cut from a glass that the learned potential PET-MAD-S 1.6 quenched from the melt, and that r²SCAN+rVV10 relaxed to zero stress. Its lower part is held, and the cut bonds there are capped with H or OH. That potential chose which silanols to condense, and annealed the top, and r²SCAN+rVV10 then chose among several forms. This is one patch of 1.5 nm² of one glass, whose sites differ from each other and from other patches'. It has strained small rings, and hollows about 5 Å deep. All that, and any count in its name, describes the surface as it was first made. A further search with nothing added, on learned potentials and then in DFT, found a rearranged form, which is the start here. Its energy against the first, in eV a cell, is -1.62 in r²SCAN+rVV10, -2.00 in RPBE and -1.62 in rev-vdW-DF2. Back bonds broken: 3 Si–O. New ones: 2 Si–O. A real surface needn't have this form. Its lattice is r²SCAN+rVV10's, from our DFT code. Its free atoms were relaxed in r²SCAN in VASP, to a largest force of 0.03 eV/Å.", "threshold_in_r²SCAN": {"eV": 6.88, "between_eV": [6.697, 7.065], "found": "as the middle of those two kicks, to within 2.7%", "the_H_leaves_just_above_it_as": "H", "ratio_to_the_frozen_removal_energy": 1.25, "note": "After a kick of 6.697 eV, H turns back, with any bonds to the slab stretched far or broken. It then still has 1.0 eV of sideways motion, and wasn't followed further, so it might bounce off, and a kick under this threshold remove it in the end."}, "the_kicked_atoms": {"about": "In r²SCAN, before the kick. Bonds are judged by distance, up to 1.25 times the covalent radii's sum, but none is counted between a compound's cations, and only one for an H on a non-metal. Bader's charges scatter by about 0.1 e between like atoms.", "kicked_mass_Da": 1.0, "depth_of_the_H_under_the_highest_atom_Å": 0.0, "bonds_to_the_rest_Å": {"H–O": [0.96]}, "Bader_charges_e": {"the_kicked_H": 0.7, "mean_of_the_atoms_that_hold_it": {"O": -1.49}}, "the_slab's_gap_on_these_k_points_eV": 6.51}, "frozen_removal_energy": {"about": "The energy to take the kicked atoms far away with every atom frozen, theirs and the slab's, as single points on the r²SCAN structure. The slab and the free atoms are each neutral, and each the lowest that a few starting spins led to. The other methods start from r²SCAN's electronic states, and only rVV10 has long-range dispersion. Nothing relaxes, so it's more than a desorption energy.", "eV": {"r²SCAN": 5.48, "r²SCAN+rVV10": 5.5, "PBEsol": 5.74, "RPBE": 5.3, "HSE06": 5.52}, "the_methods": "agree that it costs energy", "spread_eV": 0.44, "spread_%_of_r²SCAN's": 8.0, "moments_in_r²SCAN_μB": {"free H": 1, "the slab that is left": 1.0}}, "trials_in_r²SCAN": [{"kick_eV": 6.697, "outcome": "the H turned back, while still moving fast sideways", "after_fs": 17, "steps_calculated": 44, "highest_rise_Å": 1.78, "gained_by_changes_of_spin_state_eV": 0.04, "drift_of_the_total_energy_%_of_the_kick": 0.2}, {"kick_eV": 7.065, "outcome": "H leaves", "after_fs": 19, "steps_calculated": 54, "highest_rise_Å": 2.56, "kinetic_energy_along_the_normal_eV": 0.17, "binding_that_remains_eV": 0.03, "spare_eV": 0.13, "gained_by_changes_of_spin_state_eV": 0.02, "drift_of_the_total_energy_%_of_the_kick": 0.1}, {"kick_eV": 7.976, "outcome": "H leaves", "after_fs": 13, "steps_calculated": 44, "highest_rise_Å": 2.95, "kinetic_energy_along_the_normal_eV": 1.4, "binding_that_remains_eV": 0.01, "spare_eV": 1.39, "gained_by_changes_of_spin_state_eV": 0.01, "drift_of_the_total_energy_%_of_the_kick": 0.0}], "the_slowest_flight_that_left": {"about": "In r²SCAN, after the kick of 7.065 eV. The rise, the kinetic energy and the pull are along the normal, for the centre of mass of the kicked atoms with any ligands that hung on them, less any that have broken away. Their moment is that within the PAW spheres, which hold only part of it.", "columns": ["fs", "rise_Å", "kinetic_energy_eV", "the_cell's_potential_energy_eV", "pull_back_eV_per_Å", "moment_μB"], "rows": [[1.51, 0.54, 5.73, 1.23, 4.7, 0.0], [3.28, 1.05, 3.01, 3.43, 5.38, 0.0], [6.06, 1.55, 0.96, 4.92, 2.43, 0.25], [11.09, 2.04, 0.29, 5.41, 0.56, 0.35], [18.79, 2.52, 0.17, 5.63, 0.07, 0.38]], "hardest_pull_eV_per_Å": 5.53, "at_a_rise_of_Å": 0.88, "as_H_comes_clear": {"angle_from_the_normal_deg": 69, "kinetic_energy_of_its_sideways_motion_eV": 1.17, "kinetic_energy_of_the_slab_eV": 0.1, "largest_move_of_an_atom_of_the_slab_Å": 0.2}}, "least_energy_of_a_particle_that_could_give_the_kick": {"about": "By the kinematics of one elastic head-on collision, from the r²SCAN threshold. They hold only for one direct hit from behind the atom, as by an electron that has crossed a thin foil, and aren't thresholds for a plasma's ions.", "an_ion_eV": {"He": 10.7, "Ne": 38.0, "Ar": 71.7, "Kr": 146.0, "Xe": 228.0}, "an_electron_keV": 3.15}, "tests_of_the_method": {"The frozen removal energy in r²SCAN on a shifted 2×2 mesh": {"eV": 5.48, "difference_eV": 0.0, "difference_%": 0.0}}, "structure": {"about": "In Å, with atoms counted from 0.", "cell": [[12.048, 0.0, 0.0], [-0.184, 12.041, 0.0], [0.0, 0.0, 25.2]], "symbols": ["O", "Si", "Si", "Si", "O", "Si", "O", "O", "O", "O", "O", "O", "O", "O", "O", "O", "Si", "Si", "Si", "Si", "Si", "O", "O", "O", "O", "O", "H", "H", "O", "O", "H", "H", "H", "H", "Si", "Si", "O", "O", "O", "O", "O", "Si", "O", "O", "O", "O", "Si", "Si", "O", "Si", "Si", "O", "O", "O", "Si", "O", "O", "Si", "O", "O", "Si", "O", "Si", "Si", "Si", "O", "Si", "O", "O", "O", "O", "O", "H", "O", "O", "H", "O", "H", "O", "O", "Si", "O", "O", "Si", "Si", "O", "O", "Si", "O", "Si", "Si", "O", "O", "O", "O", "H", "H", "O", "O", "H", "O"], "positions": [[8.161, 3.645, 3.092], [6.606, 3.958, 3.436], [6.571, 8.685, 3.449], [0.771, 0.764, 3.654], [7.192, 10.182, 3.744], [9.444, 3.98, 4.027], [5.076, 8.57, 4.086], [7.549, 7.546, 4.092], [5.941, 2.668, 4.148], [2.237, 0.405, 4.21], [6.488, 5.182, 4.481], [9.145, 0.083, 4.704], [11.695, 0.874, 4.784], [9.067, 5.368, 4.81], [3.884, 10.753, 4.875], [9.703, 2.679, 4.951], [7.654, 6.183, 4.968], [7.948, 10.878, 5.0], [10.2, 1.178, 5.301], [4.285, 9.267, 5.312], [3.326, 0.06, 5.346], [8.806, 9.659, 5.647], [2.968, 8.441, 5.835], [6.863, 11.426, 6.101], [5.329, 9.28, 6.562], [2.308, 11.819, 6.685], [5.891, 4.253, 2.189], [6.495, 8.504, 2.0], [0.771, 2.226, 2.933], [0.269, 11.59, 2.618], [10.634, 4.226, 3.212], [2.94, 4.14, 3.884], [1.397, 2.37, 2.221], [11.44, 11.547, 2.236], [2.838, 4.259, 5.332], [5.25, 2.552, 5.595], [4.427, 1.181, 5.623], [2.692, 5.837, 5.59], [4.24, 3.75, 5.96], [1.638, 3.428, 6.064], [7.47, 6.446, 6.534], [2.988, 7.021, 6.621], [6.451, 2.625, 6.633], [10.242, 1.146, 6.939], [4.473, 6.906, 7.281], [11.49, 3.356, 7.556], [1.057, 3.207, 7.571], [7.003, 11.562, 7.72], [8.807, 3.273, 7.67], [10.196, 2.462, 7.91], [7.376, 2.547, 7.915], [1.879, 6.963, 7.781], [7.714, 0.981, 8.177], [8.122, 10.458, 8.106], [2.08, 0.229, 8.182], [1.452, 1.738, 8.133], [0.835, 11.173, 8.734], [11.448, 10.44, 9.0], [5.598, 11.388, 8.502], [3.216, 12.342, 9.127], [1.429, 5.95, 8.959], [11.942, 6.347, 9.292], [4.663, 11.926, 9.729], [9.528, 2.719, 10.865], [2.034, 7.299, 11.504], [5.57, 1.111, 10.502], [11.432, 7.494, 10.338], [2.315, 6.232, 10.295], [2.743, 8.721, 11.174], [11.536, 8.975, 9.698], [1.616, 4.403, 8.521], [10.465, 2.359, 12.127], [10.645, 1.436, 12.332], [4.46, 10.721, 10.797], [2.714, 6.796, 12.887], [2.558, 5.898, 13.195], [10.57, 11.346, 10.011], [10.368, 12.261, 9.755], [8.039, 2.091, 11.045], [10.207, 2.069, 9.5], [9.229, 9.617, 7.243], [10.699, 10.211, 7.556], [9.182, 8.077, 7.729], [5.215, 8.247, 7.844], [7.938, 7.067, 7.936], [6.652, 7.896, 8.474], [4.304, 8.837, 9.035], [4.212, 9.132, 10.622], [9.959, 7.009, 10.807], [8.878, 5.816, 10.528], [6.489, 2.438, 10.647], [7.601, 5.96, 11.534], [5.32, 8.238, 11.435], [5.816, 3.429, 11.723], [8.368, 5.946, 8.995], [6.276, 4.275, 11.849], [7.025, 6.732, 11.407], [6.597, 3.164, 9.185], [9.49, 4.337, 10.756], [4.995, 7.885, 12.274], [0.423, 7.482, 11.601]], "held_atoms": [0, 1, 2, 3, 4, 5, 6, 7, 8, 9, 10, 11, 12, 13, 14, 15, 16, 17, 18, 19, 20, 21, 22, 23, 24, 25, 26, 27, 28, 29, 30, 31, 32, 33], "kicked_atoms": [75], "direction_of_the_kick": [0, 0, 1], "moves_of_over_0.2_Å_by_the_end_of_the_trial_at_7.065_eV": {"O 74": [0.0, -0.12, 0.16], "H 75": [-0.07, 2.49, 2.56]}}, "run_times": ["r²SCAN relaxation in VASP (101 atoms): 493 s on 32 vCPUs (AMD EPYC).", "single point in VASP (r²SCAN), 6 runs (100 to 101 atoms): 56 to 423 s each on 32 vCPUs (AMD EPYC, Intel Xeon).", "single points of a free atom or molecule in VASP, in several spin states (r²SCAN) (1 atoms): 19 s on 16 vCPUs (Intel Xeon).", "a leg of a r²SCAN trajectory in VASP, 5 runs (101 atoms): 541 to 4,584 s each on 32 vCPUs (AMD EPYC).", "single points in VASP (r²SCAN, r²SCAN+rVV10, PBEsol, RPBE), 2 runs (100 to 101 atoms): 89 to 228 s each on 32 vCPUs (AMD EPYC).", "single points of a free atom or molecule in VASP, in several spin states (r²SCAN, r²SCAN+rVV10, PBEsol, RPBE) (1 atoms): 44 s on 16 vCPUs (Intel Xeon).", "r²SCAN single point in VASP, with Bader's charges by critic2 (101 atoms): 89 s on 32 vCPUs (AMD EPYC).", "single points in VASP (r²SCAN, HSE06), 2 runs (100 to 101 atoms): 323 to 597 s each on 32 vCPUs (AMD EPYC, Intel Xeon).", "single points of a free atom or molecule in VASP, in several spin states (r²SCAN, HSE06) (1 atoms): 64 s on 16 vCPUs (AMD EPYC)."]}